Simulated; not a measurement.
{"formula": "RbKFe2P2", "space_group": "P4mm", "property": "orbital make-up of the electronic states", "method": {"name": "r²SCAN+rVV10, with Löwdin's projections of the states", "program": "our DFT code", "known_error": "In our tests on 61 crystals, our DFT code and VASP agreed within 0.05 eV on a centre and 1 point on a share nine times in ten, but another choice of orbitals often changes a share by 10 to 60% of itself, and typically moves a centre by 0.1 eV, or by 0.3 for an early metal's d and 0.7 for a metal's p."}, "notes": ["Our DFT code projects the states on free atoms' orbitals, made orthogonal by Löwdin's method, and our own script averages over energy, so counts and shares are approximate.", "A shell's centre is the mean energy of the middle 80% of its filled states, over all its element's atoms, and its marks are the means around their 10% and 90% points. Its count includes its share of the bonds, so a formally empty shell has one too.", "Energies are from the Fermi level, and states are counted down to −12 eV, or −17 for Rb 4p, K 3p and P 3p. A shell may have gaps between its marks, so its centre is a mean and needn't be a level. Weight in a distant band can pull a mark far out, and the centre too.", "Densities of states are of both spins, and are converged to about 5%, except beside narrow peaks and in dips. Those at the Fermi level are averaged over about 0.1 eV, so beside a steep edge they take in its tail.", "The empty d shells of Rb and K aren't projected on, though those of Ca, Sr and Ba are. So the other atoms' figures take in part of that weight, and can read up to about a fifth higher than they would beside one of those three.", "The rest of the states lies in shells that aren't named, such as most elements' outer s, or in no orbital, as between the atoms. Most metals' empty p shells aren't projected on, so their neighbours' counts and shares take in part of that weight.", "These states are calculated without spin–orbit coupling, which would split Rb 4p.", "The remaining notes are on the crystal's structure and ground state.", "In square sheets of Fe in tetrahedra, r²SCAN gives moments that are too large, and often a gap. Real crystals with such sheets are mostly metals, with smaller moments or, as in FeSe and LiFeAs, no magnetic order.", "r²SCAN+rVV10 can give a metal moments that are too large, or that the real one lacks, and can choose the wrong order."], "caution": "The crystal's structure or ground state is in some doubt; see the notes after the results.", "structure": {"cell": {"a": 3.856, "c": 11.006}, "sites": [["Rb", "1a", 0, 0, 0], ["K", "1b", 0.5, 0.5, 0.4258], ["Fe", "2c", 0.5, 0, 0.7041], ["P", "1a", 0, 0, 0.5883], ["P", "1b", 0.5, 0.5, 0.8196]], "relaxed_in": "r²SCAN+rVV10", "starting_structure": "a calculated one from the Open Quantum Materials Database"}, "values": {"filled_shells": {"Rb 4p": {"electrons_per_atom": 6.0, "centre_eV": -12.9, "lower_mark_eV": -13.2, "upper_mark_eV": -12.5}, "K 3p": {"electrons_per_atom": 6.0, "centre_eV": -15.44, "lower_mark_eV": -15.6, "upper_mark_eV": -15.3}, "Fe 3d": {"electrons_per_atom": 6.7, "centre_eV": -3.19, "lower_mark_eV": -5.1, "upper_mark_eV": -1.0}, "P 3p": {"electrons_per_atom": 4.2, "centre_eV": -3.62, "lower_mark_eV": -5.4, "upper_mark_eV": -1.3}}, "states_at_the_fermi_level_per_eV_per_atom": 0.53, "mean_states_per_eV_per_atom_in_ranges_from_the_fermi_level": {"−1.5 to 0 eV": 0.52, "−0.3 to 0 eV": 0.32, "0 to 0.3 eV": 0.51, "0 to 1.5 eV": 0.8}, "shares_at_the_fermi_level_percent": {"Fe 3d": 64, "P 3p": 6, "the rest": 30}, "states_at_the_fermi_level_per_eV_per_atom_of_its_element": {"Fe 3d": 1.02, "P 3p": 0.1}}, "ground_state": {"method": "r²SCAN+rVV10", "program": "our DFT code", "energy_above_hull_meV_per_atom": 0, "magnetic_order": "antiferromagnetic"}, "notes_on_the_results": {"notes": ["Within 1.5 eV of the Fermi level the density of states, per eV and atom and averaged over about 0.1 eV, is highest (1.11) at +0.80 eV. Within 1.5 eV of the Fermi level it is lowest (0.18) at −0.40 eV.", "The remaining notes are on the crystal's structure and ground state.", "In its magnetic order, a distortion strains the crystal by up to 1.7% and shifts atoms by up to 0.03 Å, which is averaged out in the structure that is given."]}, "run_times": {"this_property": ["Our DFT code, r²SCAN+rVV10 single point with density of states (24 atoms, 112 k-points, 432-point k-mesh for the density of states, spin-polarised): 5.8 min on 16 vCPUs (Intel Xeon)."]}}